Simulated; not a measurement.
{"formula": "CoPO4·H2O", "space_group": "C2/c", "property": "effective masses", "method": {"name": "r²SCAN+U without spin–orbit coupling or phonons, as the bare bands' conductivity masses, averaged over each edge's carriers at 300 K", "program": "The DFT code and BoltzTraP2 26.3.1"}, "notes": ["A carrier's mass is the harmonic mean over directions.", "The distance to the next band is the least at one k-point, among the states within 0.1 eV of the edge.", "The moments are held in their order, which a real crystal may have lost at 300 K. Another order, even of nearly the same energy, can halve or double a heavy mass.", "Values are capped at 50 mₑ. A heavier mass is only rough, and the interpolation's noise can make it far too light.", "These masses can depend strongly on the U, and with the same U two codes differed by a quarter in one of our tests. Real carriers in such a crystal may hop as small polarons, which are left out.", "Coordinates of k are in the reciprocal axes of the conventional cell.", "The remaining notes are on the crystal's structure and ground state.", "In our tests on oxides, the gap in r²SCAN with a U missed measured ones by 0.5 eV on average, and was about as often too wide as too narrow.", "r²SCAN+U can choose the wrong magnetic order, or give one to a crystal that really has none."], "caution": "Some of these results are doubtful; see the notes after them.", "values": {"electron_mass_mₑ": 17, "electron_masses_by_direction_mₑ": {"at 10° from a": 9.7, "along b": 19, "at 10° from the normal to the ab plane": "over 50"}, "electron_density_of_states_mass_mₑ": 13, "effective_density_of_conduction_states_at_300_K_per_cm3": 1.1e+21, "conduction_bottom_at": "zone-boundary point k = (0, 1, 0.5)", "distance_to_the_next_conduction_band_of_its_spin_eV": 0.05, "hole_mass_mₑ": 2.8, "hole_masses_by_direction_mₑ": {"at 14° from c": 2.0, "along b": 2.1, "at 14° from the normal to the bc plane": 10}, "hole_density_of_states_mass_mₑ": 6.8, "effective_density_of_valence_states_at_300_K_per_cm3": 4.5e+20, "valence_top_at": "near k = (0.47, 0.23, 0.23)", "distance_to_the_next_valence_band_of_its_spin_eV": 0.01}, "structure": {"cell": {"a": 6.561, "b": 7.933, "c": 7.305, "beta": 114.04}, "sites": [["Co", "4c", 0.25, 0.25, 0], ["H", "8f", 0.091, 0.0485, 0.6996], ["P", "4e", 0, 0.4211, 0.25], ["O", "4e", 0, 0.8772, 0.25], ["O", "8f", 0.0347, 0.3073, 0.094], ["O", "8f", 0.2108, 0.4716, 0.8508]], "relaxed_in": "r²SCAN+U (U = 2.3 eV on Co)", "starting_structure": "a guess, made by putting other elements into another crystal's structure, and relaxing or resizing it with learned potentials"}, "ground_state": {"method": "r²SCAN+U", "program": "dft", "energy_above_hull_meV_per_atom": 8, "magnetic_order": "antiferromagnetic", "kind_of_order_is_decided_in_this_method": false}, "notes_on_the_results": {"notes": ["Electrons, whose edge lies at the zone-boundary point k = (0, 1, 0.5): 9.69 mₑ at 10° from a, 19.1 along b and 52 at 10° from the normal to the ab plane, with a harmonic mean of 17.2. Their density-of-states mass, with all bands and valleys, is 12.6 mₑ. At the edge's own wavevector, the next band of its spin lies 0.40 eV higher. Among the states within 0.1 eV of the edge, that vertical distance falls to about 0.05 eV.", "The valence band comes within 0.02 eV of its top at a point near k = (0.44, 0.22, 0.22) too.", "The gap of these bands, 1.52 eV, is well under HSE06's, 2.81, but HSE06 can overstate the gaps of such compounds, so either may be the nearer."], "on_the_method": {"known_error": "We have no test on magnets or on bands as narrow as its electrons', whose masses depend strongly on the functional and the U, and whose real carriers often hop as small polarons."}}, "run_times": {"this_property": ["r²SCAN+U single point with band energies, 6 runs (18 atoms, 245 k-points, spin-polarised): from 16 s (bands at 163 k-points) to 44 s (bands at 320 k-points) on 16 vCPUs, summing to 3.0 min.", "BoltzTraP2, band interpolation and Boltzmann transport (18 atoms, 12 bands, 692 irreducible k-points): 16 s on 4 vCPUs (Intel Xeon).", "Together these used 50 vCPU-minutes."]}}